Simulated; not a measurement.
{"formula": "CdBeSe2", "space_group": "Pmn2_1", "property": "refractive index and optical absorption", "method": {"name": "r²SCAN by independent particles, moved to HSE06's gap, without excitons, local fields, phonons or spin–orbit coupling", "program": "dft", "known_error": "In our tests on 54 crystals with direct gaps over 1.2 eV, it missed the refractive index measured below the gap by 3% on average, while Abbe numbers were about a quarter too high, and absorption near the edge was often only half the measured."}, "notes": ["The onsets share the error of HSE06's gap. In our tests on 150 semiconductors to which it gave 1 to 4 eV, HSE06 missed the measured gap by 0.3 eV on average, and was up to about 1 eV too narrow in ionic ones.", "The remaining notes are on the crystal's structure and ground state.", "The gap in r²SCAN is typically 20 to 30% too narrow, by our tests."], "values": {"refractive_index_at_long_wavelengths": 2.45, "electronic_permittivity": 5.98, "refractive_index_at_589_nm": 2.6, "refractive_index_at_589_nm_by_polarisation": {"along a": 2.55, "along b": 2.67, "along c": 2.59}, "birefringence_at_long_wavelengths": 0.113, "birefringence_at_589_nm": 0.128, "abbe_number": null, "onset_of_direct_absorption_at_1_per_μm_eV": 2.64, "onset_above_band_gap_eV": 0.27, "onset_of_direct_absorption_at_10_per_μm_eV": 3.59, "direct_absorption_at_589_nm_per_μm": 0, "efficiency_of_an_ideal_solar_cell_0.5_μm_thick_by_direct_absorption_percent": 10.3}, "structure": {"cell": {"a": 3.918, "b": 8.101, "c": 5.614}, "sites": [["Cd", "2a", 0, 0.1479, 0], ["Be", "2a", 0, 0.6087, 0.001], ["Se", "2a", 0, 0.4086, 0.2799], ["Se", "2a", 0, 0.8492, 0.1897]], "relaxed_in": "r²SCAN", "starting_structure": "a calculated one from the Alexandria database"}, "ground_state": {"method": "r²SCAN", "program": "dft", "energy_above_hull_meV_per_atom": 57, "magnetic_order": "none"}, "notes_on_the_results": {"notes": ["Every transition is moved up by 0.44 eV, which makes the least direct gap 2.40 eV, as in HSE06. The band gap in HSE06 is 2.37 eV, and without phonons nothing is absorbed between the two.", "The transition across r²SCAN's least direct gap, at Γ, is allowed: its Kane energy 2|p|²/m is 2.47 eV, as a mean over polarisations (7.4 along a, 0.00 along b and 0.00 along c).", "Some polarisation reaches 1 per μm at 2.43 eV, and at 2.82 eV all of them do, a spread of 0.38 eV. By axis, it is first reached at 2.43 eV along a, 2.81 eV along b and 2.82 eV along c.", "Up to 9 eV, the mean ε₂, smoothed by 0.1 eV, has peaks of 8.3 at 5.6 eV and 11 at 6.6 eV.", "The mean index rises by 0.1540 from 656 to 486 nm, for an Abbe number of 10.4, which doesn't count, since the crystal absorbs at or near those wavelengths.", "Sunlight (AM1.5G) offers 7.9 mA/cm² above the band gap of 2.37 eV, of which a film 500 nm thick on a mirror, with no reflection at its front, absorbs 5.4. With only the radiative loss of a perfect absorber with that gap, a film's efficiency would be 10.3%."]}, "run_times": {"this_property": ["HSE06 single point with band energies (8 atoms, 64 k-points, bands at 1 k-point): 23 s on 16 vCPUs (AMD EPYC).", "r²SCAN single point with independent-particle optics, 2 runs (8 atoms, 96 k-points): 14 s (1 k-point for the optics, 14 empty bands) and 3.9 min (34 empty bands, k·p interpolation between the k-points) on 4 vCPUs (AMD EPYC).", "Together these used 23 vCPU-minutes."]}}